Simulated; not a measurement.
{"formula": "ScRuSb2", "space_group": "P4/nmm", "property": "Mössbauer parameters", "of": {"nucleus": "99Ru"}, "method": {"name": "r²SCAN", "program": "dft", "known_error": "In our tests its isomer shifts missed 11 measured ones by 0.06 mm/s on average, of a range of 1.9."}, "notes": ["The parameters are for atoms at rest. Velocities are for the γ ray of 89.4 keV. The coupling is eQVzz, for the excited level's tabulated quadrupole moment Q of +231 mb (Stone, IAEA, INDC(NDS)-0833, 2021).", "The isomer shift is against Ru metal, from the density at the nucleus by a straight line that is fitted to the measured shifts of 11 sites. Four of those are complex ions, which we calculated in salts of our own choice. We haven't compared this nucleus's calculated couplings with measured ones.", "Spin–orbit coupling is left out, which can move the gradients at and beside Sb. In our tests it moved some heavy elements' by next to nothing, and Bi's in Bi₂Se₃ by over half."], "values": {"sites": {"Ru": {"isomer_shift_mm_per_s": -0.55, "quadrupole_coupling_mm_per_s": 0.02, "Vzz_1e21_V_per_m2": 0.26, "asymmetry": 0, "Vzz_axis": "along c"}}}, "structure": {"origin_choice": 2, "cell": {"a": 4.324, "c": 9.025}, "sites": [["Sc", "2c", 0.25, 0.25, 0.2369], ["Ru", "2a", 0.75, 0.25, 0], ["Sb", "2b", 0.75, 0.25, 0.5], ["Sb", "2c", 0.25, 0.25, 0.8378]], "relaxed_in": "r²SCAN", "starting_structure": "a calculated one from the Alexandria database"}, "ground_state": {"method": "r²SCAN", "program": "dft", "energy_above_hull_meV_per_atom": 122, "magnetic_order": "none"}, "notes_on_the_results": {"notes": ["By Löwdin's projections, Ru's d orbitals hold 7.64 electrons, and dxy + dx²−y² − (dxz + dyz)/2 − dz² is −0.17, with z along the axis of Vzz. These counts move charge from anions to cations, so they compare only between sites with like neighbours, and to about 0.03 electron. A positive imbalance makes Vzz more positive, but uneven p orbitals, which aren't counted, often outweigh it."]}, "run_times": {"this_property": ["r²SCAN single point with electric field gradients (8 atoms, 2,352 k-points): 13 s on 16 vCPUs (Intel Xeon).", "r²SCAN single point with electric field gradients (8 atoms, 1,152 k-points): 57 s on 4 vCPUs (Intel Xeon).", "r²SCAN single point (8 atoms, 512 k-points): 28 s on 4 vCPUs (Intel Xeon).", "Together these used 9.1 vCPU-minutes."]}}